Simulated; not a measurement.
{"formula": "Rb3MnO3", "space_group": "P2_1/c", "property": "magnetic ground state among collinear orders", "method": {"name": "r²SCAN+U (U = 1.7 eV on Mn)", "program": "dft", "known_error": "On oxides and halides with a U in our tests, it told rightly whether a magnet has a net moment or is an antiferromagnet in 158 of 184, missed measured ordered moments by 0.3 μB on average, and gave an order to 10 of 11 that really have none. Its competing phases and elements may have used one too. Put on one zero, their energies agreed within 0.13 meV per atom in nine of ten, but about one magnetic run in fifty ended in another state."}, "notes": ["The moments are spins alone, and a site's is that within a sphere whose radius is about 0.4 of its atom's shortest bond.", "In our tests on oxides, the gap in r²SCAN with a U missed measured ones by 0.5 eV on average, and was about as often too wide as too narrow."], "caution": "Some of these results are doubtful; see the notes after them.", "structure": {"cell": {"a": 6.911, "b": 11.839, "c": 7.042, "beta": 98.7}, "sites": [["Rb", "4e", 0.0083, 0.2251, 0.0717], ["Rb", "4e", 0.3432, 0.512, 0.6436], ["Rb", "4e", 0.469, 0.2094, 0.4967], ["Mn", "4e", 0.156, 0.5035, 0.1552], ["O", "4e", 0.1031, 0.0713, 0.4062], ["O", "4e", 0.2693, 0.1164, 0.802], ["O", "4e", 0.2998, 0.6246, 0.2711]], "relaxed_in": "r²SCAN+U (U = 1.7 eV on Mn)", "starting_structure": "a calculated one from the Materials Project"}, "values": {"magnetic_order": "antiferromagnetic", "kind_of_order_is_decided_in_this_method": true, "net_moment_μB_per_formula_unit": 0.0, "site_moments_μB": {"Mn": [3.12, -3.12]}, "list_of_orders": [{"order": "spins opposed in all of the Mn–Mn pairs at 2.88 Å, none at 5.49 Å, none at 5.58 Å and half at 6.53 Å", "energy_meV_per_magnetic_atom": -27}, {"order": "the ground state's order (spins opposed in all of the Mn–Mn pairs at 2.88 Å, all at 5.49 Å, all at 5.58 Å and all at 6.53 Å)", "energy_meV_per_magnetic_atom": -27}, {"order": "spins opposed in all of the Mn–Mn pairs at 2.88 Å, all at 5.49 Å, all at 5.58 Å and none at 6.53 Å", "energy_meV_per_magnetic_atom": -27}, {"order": "spins opposed in all of the Mn–Mn pairs at 2.88 Å, none at 5.49 Å, all at 5.58 Å and none at 6.53 Å", "energy_meV_per_magnetic_atom": -27}, {"order": "parallel spins", "energy_meV_per_magnetic_atom": 0}]}, "ground_state": {"method": "r²SCAN+U", "program": "dft", "energy_above_hull_meV_per_atom": 0}, "notes_on_the_results": {"notes": ["By their coarse meshes of k-points, the list's energies can be several meV off.", "Spins are opposed in all of the Mn–Mn pairs at 2.83 Å. The spins form alternating (100) layers, 2.1 to 4.7 Å apart.", "This is the lowest state found from 13 collinear starts. The list's distances and energies, per Mn, are from rougher runs with fewer k-points, on the structure relaxed from parallel spins. With the two compared states relaxed and with the full k-points, this state lies 32 meV per Mn below parallel spins. The order that is lowest in the list has no final run to set against this one, so the pattern of the opposed spins is in doubt. The list leaves out further states, from −26 up.", "The electrons with a U may settle in several states, and this is the lowest that a search found in this cell."]}}